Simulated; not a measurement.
{"formula": "SrLa2PtO5", "space_group": "P4/mbm", "property": "effective masses", "method": {"name": "r²SCAN without spin–orbit coupling or phonons, as the bare bands' conductivity masses, averaged over each edge's carriers at 300 K", "program": "The DFT code and BoltzTraP2 26.3.1", "known_error": "We have no test on the edges of a gap that may lie between d levels, whose masses depend strongly on the functional."}, "notes": ["A carrier's mass is the harmonic mean over directions.", "The distance to the next band is the least at one k-point, among the states within 0.1 eV of the edge.", "Spin–orbit coupling on its heavy atoms can change the masses markedly.", "The remaining notes are on the crystal's structure and ground state.", "In our tests on compounds of Rh, Ir, Pd, Pt or Au with oxygen or a halogen, the gap in r²SCAN was typically 30 to 50% narrower than HSE06's, which may itself be too wide.", "With spin–orbit coupling a gap in r²SCAN is usually too narrow, so it needn't be nearer the real one than the gap without."], "values": {"electron_mass_mₑ": 0.9, "electron_masses_by_direction_mₑ": {"in the ab plane": 0.76, "along c": 1.4}, "electron_density_of_states_mass_mₑ": 1.4, "effective_density_of_conduction_states_at_300_K_per_cm3": 4.2e+19, "conduction_bottom_at": "M", "distance_to_the_next_conduction_band_eV": 0.0, "hole_mass_mₑ": 2.4, "hole_masses_by_direction_mₑ": {"in the ab plane": 3.4, "along c": 1.5}, "hole_density_of_states_mass_mₑ": 2.6, "effective_density_of_valence_states_at_300_K_per_cm3": 1.1e+20, "valence_top_at": "Z", "distance_to_the_next_valence_band_eV": 0.0}, "structure": {"cell": {"a": 6.852, "c": 5.877}, "sites": [["Sr", "2a", 0, 0, 0], ["La", "4h", 0.1739, 0.6739, 0.5], ["Pt", "2d", 0, 0.5, 0], ["O", "2b", 0, 0, 0.5], ["O", "8k", 0.3545, 0.8545, 0.242]], "relaxed_in": "r²SCAN", "starting_structure": "a calculated one from the Alexandria database"}, "ground_state": {"method": "r²SCAN", "program": "dft", "energy_above_hull_meV_per_atom": 41, "magnetic_order": "none"}, "notes_on_the_results": {"notes": ["Two bands meet at the conduction bottom."]}, "run_times": {"this_property": ["r²SCAN single point with band energies (18 atoms, 36 k-points, bands at 30 k-points): 21 s on 4 vCPUs (AMD EPYC).", "r²SCAN single point with band energies, 4 runs (18 atoms, 36 k-points): from 18 s (bands at 166 k-points) to 41 s (bands at 320 k-points) on 16 vCPUs (AMD EPYC), summing to 1.9 min.", "BoltzTraP2, band interpolation and Boltzmann transport (18 atoms, 10 bands, 393 irreducible k-points): 6 s on 4 vCPUs (AMD EPYC).", "Together these used 31 vCPU-minutes."]}}